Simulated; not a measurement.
{"formula": "Nb3Br8", "space_group": "R-3m", "property": "the electronic and static permittivities, Born charges and optical vibrations at Γ", "method": {"name": "the dielectric response, starting from the crystal as relaxed in PBE0", "program": "our DFT code", "as_run": ["Our DFT code calculated the response to a field and the vibrations at Γ by perturbation theory in PBE0, for the relaxed crystal, in its magnetic order. The force constants come from a coarser k-mesh than usual, on which soft polar vibrations come out too soft."], "in_general": "Perturbation theory gives the electronic permittivity and, except in most magnets, the Born charges. Where it can't take the ground state's functional, another stands in. Harmonic vibrations give the ions' part. Against measurements, r²SCAN's electronic permittivity was typically 5% off (HSE06's 2%), at worst 31% high or 66% low, and the top frequency 3%. Across 120 crystals, r²SCAN's static permittivity was typically 4% off below 20, and 21% above. Our DFT code gives the electrons' response and force constants. A repeat uses VASP. Our own scripts take slopes where runs give only forces or Berry phases, impose symmetry and sum rules, find the modes, and apply Gonze and Lee's formulas."}, "notes": ["Our DFT code calculated the response to a field and the vibrations at Γ by perturbation theory in PBE0, for the relaxed crystal, in its magnetic order. The force constants come from a coarser k-mesh than usual, on which soft polar vibrations come out too soft."], "caution": "Some of these results are doubtful; see the notes after them.", "values": {"electronic_permittivity": null, "static_permittivity": null, "refractive_index": null, "birefringence": null, "lowest_optical_vibration_at_Γ_in_cm⁻¹": null, "highest_vibration_at_Γ_without_the_longitudinal_shift_in_cm⁻¹": null, "highest_vibration_at_Γ_with_the_longitudinal_shift_in_cm⁻¹": null}, "structure": {"cell": {"a": 7.1, "c": 43.844}, "sites": [["Nb", "18h", 0.1334, 0.8666, 0.4143], ["Br", "6c", 0, 0, 0.2207], ["Br", "6c", 0, 0, 0.3693], ["Br", "18h", 0.1647, 0.8353, 0.9515], ["Br", "18h", 0.1644, 0.8356, 0.5457]], "relaxed_in": "PBE0", "starting_structure": "a measured one from the Crystallography Open Database"}, "notes_on_the_results": {"notes": ["This tool's values are printed only as calculated, and are too unsure to count as results. The response to a field didn't converge with the k-points of our usual mesh, and a run on a finer one gave no result.", "Electronic permittivity ε∞, with the ions held: 7.03 in the plane of a and b and 3.13 along c, with a mean of 5.73. Well below the gap and above the vibrations, the mean gives a refractive index of 2.394, and the birefringence is 0.881, with the lower index for a field along c.", "Born charges in e, as means over directions: Nb +2.41 (principal values +0.91, +1.96 and +4.35), Br1 −1.18 (principal values −1.65, −1.65 and −0.24), Br2 +0.16 (principal values −0.28, +0.38 and +0.38), Br3 −1.45 (principal values −3.55, −0.43 and −0.37), Br4 −0.61 (principal values −2.07, −0.02 and +0.25).", "Static permittivity, with the ions free and the cell held: 11.5 in the plane of a and b and 3.26 along c, with a mean of 8.74. Of the 3.01 that the ions add to the mean, 1.30 comes from the vibration at 162 cm⁻¹ (kinetic energy 94% Br), 0.68 from that at 202 cm⁻¹ (56% Nb and 44% Br) and 0.35 from that at 64 cm⁻¹ (98% Br). The polar vibrations' mean frequency, weighted by what each adds and taken over inverse squares, is 125 cm⁻¹.", "Optical vibrations at Γ, without the longitudinal shift, run from 6 to 312 cm⁻¹, and number 63. The lowest one's kinetic energy is 69% Br and 31% Nb, and the highest one's 62% Nb and 38% Br. With the field that a long polar wave brings, the highest frequency in any direction is 312 cm⁻¹.", "The lowest frequency is too near zero to tell whether the crystal would distort, since for such a vibration a real one under 20 cm⁻¹ can't be told from an imaginary one."], "on_the_method": {"caveats": ["This tool's values are printed only as calculated, and are too unsure to count as results.", "The lowest frequency is too near zero to tell whether the crystal would distort, since for such a vibration a real one under 20 cm⁻¹ can't be told from an imaginary one."]}}, "run_times": {"this_calculation": ["Our DFT code, PBE0 DFPT Γ-point phonons with their ground state (22 atoms, 16 k-points, spin-polarised): 6.3 h on 32 vCPUs (AMD EPYC).", "Our DFT code, PBE0 single point (22 atoms, 16 k-points, spin-polarised): 61 s on 16 vCPUs (AMD EPYC).", "Our DFT code, PBE0 DFPT permittivity and Born charges with their ground state (22 atoms, 16 k-points, spin-polarised): 40 min on 32 vCPUs (AMD EPYC).", "Our DFT code, PBE0 DFPT permittivity and Born charges with their ground state, unfinished (22 atoms, 50 k-points, spin-polarised): 10 h on 32 vCPUs (Intel Xeon).", "Together these used 544 vCPU-hours."]}}